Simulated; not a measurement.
{"material": "amorphous Sb₃₄Ge₁₂Se₅₄", "nominal_atomic_percent": {"Ge": 12.0, "Sb": 34.0, "Se": 54.0}, "how_its_cells_were_made": "A learned potential (a NEP) cooled 6 melts of about 100 atoms (starting temperature 1200 K) at 0.7 K/ps, under 0.3 GPa, and another, PET-MAD, annealed them. VASP, in r²SCAN+rVV10 without spin, then relaxed each glass's atoms and volume at 0 K. The melts were cooled under a load, which was chosen to bring six trial glasses near their measured densities. So fast a quench leaves more disorder than a real glass has, and the composition may really crystallise or unmix.", "cell": "Number 3 of 6. One cell's values scatter about the glass's.", "atoms_in_the_cell": {"Ge": 12, "Sb": 34, "Se": 54}, "structure": {"method": "A learned potential's quench, last relaxed in r²SCAN+rVV10 by our DFT code.", "cubic_cell_side_angstrom": 14.44, "positions_angstrom": {"Ge": [[8.86, 11.99, 6.58], [2.98, 9.85, 12.01], [13.42, 11.91, 11.99], [5.88, 0.53, 8.62], [0.22, 12.55, 9.95], [5.33, 12.41, 2.08], [10.39, 6.55, 4.87], [2.9, 1.62, 3.74], [13.78, 6.03, 1.03], [10.14, 4.13, 7.72], [8.26, 6.3, 9.98], [8.53, 8.92, 7.33]], "Sb": [[0.25, 5.01, 8.95], [12.27, 8.26, 4.08], [4.88, 12.31, 13.02], [10.44, 8.04, 1.53], [3.72, 5.85, 4.95], [10.81, 3.33, 0.57], [7.18, 7.86, 3.52], [12.26, 13.13, 2.39], [11.27, 0.53, 10.29], [4.31, 8.93, 0.78], [1.74, 8.28, 8.74], [0.09, 13.74, 0.66], [13.49, 2.37, 14.29], [14.11, 1.73, 5.58], [10.08, 0.74, 5.27], [10.06, 11.45, 14.16], [4.19, 2.45, 5.99], [11.01, 10.8, 11.56], [8.01, 0.52, 2.19], [9.16, 12.01, 9.54], [3.72, 1.47, 13.96], [7.44, 3.52, 12.52], [3.58, 9.94, 5.53], [5.1, 4.74, 1.27], [8.97, 8.86, 13.46], [0.18, 10.96, 14.18], [1.28, 8.47, 4.53], [2.29, 1.12, 9.22], [13.5, 2.86, 11.47], [7.56, 3.58, 7.1], [3.61, 11.95, 8.82], [1.62, 6.4, 12.44], [1.04, 13.58, 5.79], [13.53, 11.74, 4.62]], "Se": [[2.81, 7.11, 2.84], [0.78, 8.66, 11.2], [8.88, 9.75, 2.89], [9.93, 0.55, 0.63], [5.04, 10.18, 3.37], [6.57, 4.91, 9.09], [12.18, 1.08, 3.64], [4.27, 9.7, 9.9], [10.54, 10.09, 6.93], [2.42, 13.73, 3.57], [10.1, 3.07, 12.52], [2.42, 13.03, 10.95], [4.79, 14.44, 6.54], [11.39, 4.54, 5.71], [0.6, 10.97, 8.26], [8.61, 2.4, 3.92], [14.05, 0.18, 8.93], [11.15, 8.31, 12.05], [12.26, 10.41, 0.89], [8.93, 14.01, 11.15], [4.73, 2.16, 9.82], [6.38, 7.33, 0.97], [11.4, 12.99, 8.61], [3.28, 12.5, 0.6], [4.57, 1.98, 2.03], [13.57, 5.51, 11.36], [7.47, 3.72, 0.71], [8.08, 1.32, 8.29], [4.35, 3.83, 13.13], [4.7, 7.8, 6.42], [13.95, 7.17, 7.79], [11.55, 2.29, 8.2], [1.87, 2.87, 7.15], [13.53, 6.05, 3.4], [9.11, 13.02, 4.16], [10.49, 5.8, 9.37], [12.88, 14.05, 13.0], [0.64, 7.79, 0.17], [0.86, 2.79, 3.53], [7.0, 10.4, 6.34], [6.39, 10.89, 0.25], [5.97, 12.86, 9.69], [0.82, 10.59, 3.04], [4.18, 7.78, 12.73], [5.93, 4.94, 4.0], [11.76, 5.85, 14.28], [8.41, 6.81, 6.22], [7.75, 6.12, 12.3], [1.65, 2.64, 11.26], [5.96, 0.24, 13.43], [0.78, 4.22, 0.44], [7.84, 8.61, 9.59], [2.64, 5.85, 9.57], [9.1, 6.0, 2.84]]}}, "density": {"method": "The volume that VASP's r²SCAN+rVV10 gave after the learned potential's quench.", "known_error": "It was about 4% under the measured density in 32 chalcogenide glasses and films.", "g_per_cm3": 5.12}, "thermal_conductivity": {"method": "Calculated by the harmonic theory of Allen and Feldman, in r²SCAN+rVV10 without spin, by our plane-wave PAW DFT code. That relaxed the cell's atoms again at its volume, to 0.003 eV/Å, and found its force constants by perturbation theory, at 300 eV and Γ. They were interpolated to 4×4×4 wavevectors. The long-ranged forces of the Born charges are left out in this cell, where the filled and empty levels at that k-point, which may be a defect's, lie within 0.5 eV, and the levels there are smeared by 0.05 eV. A mode's diffusivity sums its couplings to the others by the heat flux, and we gave that sum's delta function a Gaussian's standard deviation of 0.35 meV, which is four spacings of the lower half of the modes. The modes have Bose–Einstein statistics, and the structure is frozen at every temperature. Anharmonicity, the long free paths of sound waves, any electrons' heat and a film's interfaces are left out.", "known_error": "It usually reads low, and it failed its check on changes. For about 35 chalcogenide glasses and films at room temperature, it gave a median of about 0.75 of the measured value, and 0.6 to 1.15 for eight in ten. Most bulk selenides read about 0.7, as did Ge₂Sb₂Te₅, the best-measured film, while one laboratory's films and two Te-rich glasses mostly read high. It followed the changes among bulk Ge–Ga–Se glasses, but among like tellurides it did worse than assuming none. Other temperatures are unchecked, and many such glasses soften or crystallise below 600 K.", "at_300_k_w_per_m_k": 0.149, "along_x_y_and_z_at_300_k_w_per_m_k": [0.133, 0.175, 0.141], "by_temperature_w_per_m_k": {"100 K": 0.137, "150 K": 0.144, "200 K": 0.147, "250 K": 0.149, "300 K": 0.149, "400 K": 0.15, "500 K": 0.151, "600 K": 0.151}}, "run_times": ["r²SCAN+rVV10 relaxation, perturbation theory and Allen–Feldman sums in our DFT code (100 atoms): 975 s on 16 vCPUs (AMD EPYC)."]}